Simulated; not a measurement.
{"step": "O3* → O2* + O*", "covered_by": "CO*, 8 in the cell, or 7.8 a nm²", "face": "Ir(111)", "about": "Part of a network of reactions for the thermal atomic layer deposition of Ir on itself. The slab was cut from the crystal at rev-vdW-DF2's lattice (a = 3.859 Å), and is 11.1 Å thick, with its lowest 67% of atoms held. In rev-vdW-DF2's tests of this slab with Cl, CO and an adatom, a finer k-mesh than the energies' moved an energy of adsorption by up to 0.02 eV (1.0%), a wider cell (where the site was the same) by 0.05 eV (2.3%), and more held layers by 0.06 eV (2.9%), where the percentages are of those energies' mean size.", "method": "Plane-wave PAW DFT in our DFT code. rev-vdW-DF2 made the structures and vibrations, from starts that learned potentials proposed, and r²SCAN+rVV10, optB88-vdW and RPBE are single points on those structures. optB88-vdW is close kin to rev-vdW-DF2, so their agreement shows little. RPBE has no dispersion, so it binds large fragments too weakly, to the slab and to each other. A star marks what is adsorbed. Energies are electronic, with no zero-point energy unless they say so. PET-MAD ran with D3 dispersion. The slab is Ir96, with its lowest 64 atoms held, in a cell of 1.03 nm² by 27.5 Å, with a dipole correction. Its k-mesh is 2×2 shifted for structures and 3×3 shifted for energies, which are extrapolated from a Gaussian smearing of 0.2 eV. Each energy had a search for lower electronic states. rev-vdW-DF2's also tested for a magnet, and the other methods have spin only where it found one. In a bond or a structure the slab's atoms are marked (s) and the layer's (l), and z is from the slab's highest atom under the layer alone. Atoms count as bonded within 1.22 times the sum of their covalent radii plus 0.1 Å, and hollows of different stacking aren't told apart. Wavenumbers are with the slab held still, so by the reduced mass the stretch of a bond to one of its atoms is too low, by up to about half where that atom is much the lighter. The layer is held still too, so the stretch of a heavy atom's bond to one of its light atoms can be several times too low. The layer's copies are spectators, and whatever the equation names is added to them. Every structure has that same count, which stay whole on the slab but are arranged anew, and its energy is taken against the layer alone, as its own search arranged it, which needn't be the lowest way. What is added can squeeze the spectators into the rest of a small cell, which can cost more than on a wide face at this coverage. Only a metal atom that is added, bare or in a complex, may bond to spectators, and not if one of its ligands is their like. Any other bond to one counts as another species, and so as another step. Whether such a layer would form, or last at a process's temperature, isn't tested here. Each reactant and product is at its lowest found, in a cell of its own with the whole layer. But O3* was sought by landing the free molecule, so a lower form may lie behind a barrier. A path may pass through such a form, and the values still count from the given one.", "the_layer_alone_in_rev-vdW-DF2": {"copies_by_their_bonds": {"C to 1 Ir": 8}}, "search": "The learned potential PET-MAD began 18 scans and 40 guesses with the bonds half made, tried tops in 32 further arrangements of the spectators, and refined the lowest. DFT tried 3 of its lowest paths, and a lower one may exist. Moves between sites, of the spectators too, are taken to be faster than the step.", "known_errors": ["Against 15 barriers of small molecules on Ru, Rh, Ir and NiAl, derived from measurements (three are those of functionals that match molecular beams, one of them RPBE), the mean absolute error was 0.41 eV (46% of the mean size) in rev-vdW-DF2, 0.50 (55%) in r²SCAN+rVV10, 0.35 (39%) in optB88-vdW and 0.16 (18%) in RPBE. On average rev-vdW-DF2 put the 7 from the gas 0.56 eV (77%) too low, the 5 splittings on the surface 0.29 eV (31%) too low and the 3 recombinations 0.28 eV (22%) too high. In rev-vdW-DF2, 29 differences between them of over 0.2 eV (0.87 on average) were 58% off, and 86% had the right sign. So rev-vdW-DF2 missed our pass mark (0.2 eV and 25%, with differences under 50% off and 85% right in sign). RPBE met it. Trends between faces are barely tested. No measured case had a halogen, a precursor or a large ligand, or was on Mo or a silicide.", "That check is of clean faces. Among spectators only two values were checked, water's binding among O on Ru and CO's barrier to burning among O on Rh (with 0.44 of a layer, against the measured 0.5), and the mean absolute error was 0.18 eV (20% of the mean size) in rev-vdW-DF2, 0.33 (37%) in r²SCAN+rVV10, 0.18 (21%) in optB88-vdW and 0.27 (30%) in RPBE. These are too few for a pass.", "A lower arrangement may exist. A fragment that is no step's reactant has seldom had such a start.", "Of 161 random states and tops on covered faces, a search twice as long from another seed found one lower by over 0.1 eV for 29 (18%), by 1.12 eV at most, and only a higher one for 25. It found one for 1 of the 2 that had none.", "In 14 random cases with no spin in the narrower cells, VASP's r²SCAN+rVV10 gave the saddles' heights over their two ends within 0.008 eV of this program's on average (1.0% of their mean size), and 0.04 eV at worst."], "outcome": "On the lowest proposed path DFT found no saddle, and its start relaxed straight to the products. The top is no stationary point: DFT relaxed it with its reacting coordinates held where PET-MAD's path was highest, and with springs on any other bond within the adsorbate that was about to part.", "top_above_the_reactants_eV": {"covered": {"rev-vdW-DF2": -0.08, "r²SCAN+rVV10": -0.06, "optB88-vdW": -0.07, "RPBE": 0.02, "range": "0.10 eV, of values near zero (0.02 eV without RPBE)"}}, "top_above_the_free_molecule_eV": {"covered": {"rev-vdW-DF2": -2.38, "r²SCAN+rVV10": -2.85, "optB88-vdW": -2.46, "RPBE": -0.94, "range": "1.91 eV, 89% of their mean size (0.47 eV without RPBE)", "signs": "agree"}}, "top_above_the_products_eV": {"covered": {"rev-vdW-DF2": 1.97, "r²SCAN+rVV10": 2.08, "optB88-vdW": 1.97, "RPBE": 1.92, "range": "0.16 eV, 8% of their mean size (0.11 eV without RPBE)"}}, "reaction_energy_eV": {"covered": {"rev-vdW-DF2": -2.05, "r²SCAN+rVV10": -2.13, "optB88-vdW": -2.03, "RPBE": -1.9, "range": "0.23 eV, 11% of their mean size (0.10 eV without RPBE)", "signs": "agree"}, "clean": {"rev-vdW-DF2": -2.21, "r²SCAN+rVV10": -2.34, "optB88-vdW": -2.23, "RPBE": -2.12}}, "entrance": "PET-MAD pressed the molecule through the layer onto the slab and lifted it off in several ways, and DFT relaxed only the highest point of the lowest one or two, with the height of its centre held and springs that keep its bonds from stretching far, which can raise it. A point whose layer then moved by over 0.8 Å is passed over, so the easiest way in may be lower. It lay 5.7 Å from the slab, and at -0.10 eV against the free molecule in rev-vdW-DF2. So no clear barrier over the gas was seen, but the potential may hide one further in.", "rates": {"about": "By transition-state theory, at kT/h over the highest in free energy of the top and the two sides, with no tunnelling, diffusion or count of equivalent paths. Where two fragments meet, a constant is per site, and is to be multiplied by both coverages. The adsorbate's atoms vibrate harmonically on a rigid slab, with imaginary modes and those under 50 cm⁻¹ raised to that, which understates the entropy of what is loosely bound. They leave out the layer's own vibrations and the entropy of its arrangements.", "°C": [200, 300, 400], "forward": {"rev-vdW-DF2_zero_point_change_to_the_top_eV": -0.01, "rev-vdW-DF2_prefactor_over_the_top_at_300_°C_per_s": "5.1e+12", "log10_rate_constant_per_s": {"rev-vdW-DF2": [13.0, 13.1, 13.1], "r²SCAN+rVV10": [13.0, 13.1, 13.1], "optB88-vdW": [13.0, 13.1, 13.1], "RPBE": [12.6, 12.6, 12.7], "range": [0.4, 0.5, 0.4], "range_without_RPBE": [0.0, 0.0, 0.0]}}, "backward": {"rev-vdW-DF2_zero_point_change_to_the_top_eV": -0.03, "rev-vdW-DF2_prefactor_over_the_top_at_300_°C_per_s": "1.4e+13", "log10_rate_constant_per_s": {"rev-vdW-DF2": [-8.3, -4.4, -1.7], "r²SCAN+rVV10": [-9.2, -5.1, -2.3], "optB88-vdW": [-8.1, -4.3, -1.5], "RPBE": [-7.1, -3.5, -1.0], "range": [2.1, 1.6, 1.3], "range_without_RPBE": [1.1, 0.8, 0.8]}}, "from_the_gas": {"about": "Of an ideal gas that is trapped at every collision, and then either leaves or takes this step, on 15 sites a nm². It assumes a free way to where the path begins, which may be a ready hole in the layer, so the real chance may be orders of magnitude lower.", "collisions_per_site_and_s_at_10_Pa": [12000.0, 11000.0, 9800.0], "log10_chance_per_collision_if_the_way_in_is_free": {"rev-vdW-DF2": [0.0, 0.0, 0.0], "r²SCAN+rVV10": [0.0, 0.0, 0.0], "optB88-vdW": [0.0, 0.0, 0.0], "RPBE": [0.0, 0.0, 0.0], "range": [0.0, 0.0, 0.0], "range_without_RPBE": [0.0, 0.0, 0.0]}}}, "in_rev-vdW-DF2": {"apart": {"O3*": "O to 1 Ir (×2)", "O*": "O to 3 Ir", "O2*": "O to 1 Ir (×2)"}, "along_the_path": {"top": {"eV_against_the_top_on_the_structures_mesh": 0.0, "parting_O1–O2_Å": 1.38, "bonded": "O to 1 Ir (×3)"}, "after": {"eV_against_the_top_on_the_structures_mesh": -0.71, "parting_O1–O2_Å": 2.52, "bonded": "O to 1 Ir (×3)"}}, "at_the_top": {"bonds_to_the_slab_Å": {"O1–Ir(s)": [2.05], "O2–Ir(s)": [2.26], "O3–Ir(s)": [1.92]}, "own_bonds_Å": {"O1–O2": 1.38, "O2–O3": 1.63}, "bader_charge_e": -0.92, "bader_charges_e": {"O1": -0.35, "O2": -0.11, "O3": -0.46}, "work_function_eV": {"the_layer_alone": 6.23, "with_it": 6.36}, "wavenumbers_cm-1": "319i 145 148 228 323 441 533 565 774", "to_the_nearest_spectators_Å": ["O3–C(l) 2.69", "O1–C(l) 2.87", "O3–C(l) 2.97"], "structure_Å": "O1 0.00 0.00 1.75; O2 -0.24 -1.36 1.82; O3 1.22 -2.06 1.65; Ir(s) 0.30 0.47 -0.22; Ir(s) -1.00 -1.86 -0.25; Ir(s) 1.70 -1.93 -0.20; C(l) 2.75 -4.26 1.81; C(l) -1.30 2.56 1.82; C(l) 3.24 0.11 1.78"}}, "notes": ["On the clean face's lowest proposed path DFT found no saddle, as it only falls towards the products, so there is no top to compare.", "Where a top lies below the reactants or the products, the barrier is only the rise to the higher of those."], "doubts": ["Some of these results are doubtful; see the notes after them."], "notes_on_the_results": {"doubts": ["In rev-vdW-DF2 4 of 5 starts of O3* didn't stay as they were. The lowest of those became O2* + O*, 1.05 eV below the given state, which may be short-lived.", "On PET-MAD 13 of 56 starts of O3* broke up, so it may split where it reaches the slab, as most of those starts put it in a ready hole in the layer. Its state is only the lowest that stayed whole.", "In rev-vdW-DF2 1 of 2 starts of O3* on the clean face didn't stay as they were. The lowest of those became O2* + O*, 2.06 eV below the given state, which may be short-lived.", "On PET-MAD 43 of 48 starts of O3* on the clean face broke up, so it may split as it lands. Its state is only the lowest that stayed whole."]}, "run_times": ["a search for a fragment's layers with the learned potential PET-MAD (136 atoms): 3,047 s on 16 vCPUs (AMD EPYC).", "anneals by molecular dynamics, and relaxations with a learned potential, and not DFT (112 atoms): 83 s on one shared H100.", "relaxations with a learned potential, and not DFT (112 atoms): 2 s on one shared H100.", "rev-vdW-DF2 relaxation of a slab in our DFT code, 5 runs (112 atoms): 79 to 176 s each on 16 vCPUs (AMD EPYC, Intel Xeon).", "rev-vdW-DF2 single point on a slab in our DFT code, with a search for lower electronic states, 3 runs (112 to 115 atoms): 47 to 1,119 s each on 16 vCPUs (AMD EPYC, Intel Xeon).", "a search for a fragment's poses with the learned potential PET-MAD (99 atoms): 410 s on 16 vCPUs (AMD EPYC).", "a search for a step's saddles with the learned potential PET-MAD, 2 runs (99 to 115 atoms): 1,091 to 1,537 s each on 16 vCPUs (AMD EPYC, Intel Xeon).", "a search for a fragment's poses among spectators with the learned potential PET-MAD (115 atoms): 781 s on 16 vCPUs (AMD EPYC).", "rev-vdW-DF2 search for a saddle and its ends in our DFT code, with the learned potential PET-MAD choosing the steps (115 atoms): 3,296 s on 16 vCPUs (AMD EPYC).", "r²SCAN+rVV10 single point on a slab in our DFT code, with a search for lower electronic states, 2 runs (112 to 115 atoms): 358 to 446 s each on 16 vCPUs (AMD EPYC, Intel Xeon).", "optB88-vdW single point on a slab in our DFT code, with a search for lower electronic states, 2 runs (112 to 115 atoms): 72 to 357 s each on 16 vCPUs (AMD EPYC, Intel Xeon).", "RPBE single point on a slab in our DFT code, with a search for lower electronic states, 2 runs (112 to 115 atoms): 49 to 122 s each on 16 vCPUs (AMD EPYC, Intel Xeon).", "rev-vdW-DF2 force constants of an adsorbate by finite differences in our DFT code (115 atoms): 510 s on 16 vCPUs (AMD EPYC)."]}